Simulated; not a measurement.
{"formula": "ZnAl4O7", "space_group": "C2/c", "property": "relaxed structure and formation energy", "method": {"name": "r²SCAN", "program": "dft", "known_error": "On oxides and halides in our tests, it missed measured formation enthalpies by 0.07 eV per atom and volumes by 1% on average. Its competing phases and elements may have used any of our builds. Put on one zero, their energies agreed within 0.13 meV per atom in nine of ten, but about one magnetic run in fifty ended in another state."}, "notes": ["A learned potential took the relaxation's first steps, and DFT finished it. No distortion of lower symmetry was looked for, except any that an order of spins or orbitals brings, so the crystal may be unstable against one.", "The hull is built from a list of measured and predicted phases of these elements, in the same method. Most of those were relaxed by a learned potential and then loosely by DFT, which in a few left the potential's cell as it was.", "A label such as Al1 counts that element's sites, in the structure's order.", "The formation energy is relative to hcp Zn, fcc Al and O₂ molecules.", "Our list of phases has no other structure of this formula, so none was compared.", "The gap in r²SCAN is typically 20 to 30% too narrow, by our tests."], "structure": {"cell": {"a": 12.597, "b": 8.923, "c": 5.134, "beta": 109.3}, "sites": [["Zn", "4e", 0, 0.18, 0.25], ["Al", "8f", 0.1127, 0.4368, 0.6646], ["Al", "8f", 0.1564, 0.087, 0.8236], ["O", "4e", 0, 0.4706, 0.25], ["O", "8f", 0.108, 0.2434, 0.61], ["O", "8f", 0.1091, 0.0705, 0.1068], ["O", "8f", 0.1957, 0.4419, 0.0324]], "relaxed_in": "r²SCAN", "before_relaxation": {"source": "a guess, made by putting other elements into another crystal's structure, and relaxing or resizing it with learned potentials", "space_group": "C2/c", "cell": {"a": 12.341, "b": 8.637, "c": 5.279, "beta": 105.77}, "sites": [["Zn", "4e", 0, 0.21, 0.25], ["Al", "8f", 0.1201, 0.4382, 0.7065], ["Al", "8f", 0.1509, 0.0834, 0.8314], ["O", "4e", 0, 0.4604, 0.25], ["O", "8f", 0.1064, 0.2435, 0.627], ["O", "8f", 0.1081, 0.0788, 0.1231], ["O", "8f", 0.1993, 0.4433, 0.0474]]}}, "values": {"formation_energy_eV_per_atom": -2.981, "energy_above_hull_meV_per_atom": 88, "cohesive_energy_eV_per_atom": 5.96, "band_gap_eV": 4.7, "gap_is_direct": false, "least_direct_gap_eV": 4.72, "density_g_per_cm3": 3.48, "volume_Å3_per_atom": 11.35, "magnetic_order": "none", "dimensions_of_bonding": 3, "is_polar": false, "nearest_neighbours_Å": {"Al–O": 1.75, "Zn–O": 1.98}, "neighbours": {"Zn": "5 O (2 at 1.98, 2 at 2.01 and 1 at 2.59 Å) [2 more O at 2.93 Å]", "Al1": "5 O (4 at 1.75 to 1.83 and 1 at 2.15 Å) [AlO₅ trigonal bipyramid]", "Al2": "4 O (2 at 1.75, 1 at 1.77 and 1 at 1.78 Å) [AlO₄ tetrahedron, angles 104 to 118°]", "O1": "4 Al (2 at 1.82 and 2 at 2.15 Å, the nearest two 126° apart) and 1 Zn at 2.59 Å", "O2 and O3": "2 Al at 1.75 to 1.77 Å (117 to 134° apart) and 1 Zn at 1.98 to 2.01 Å", "O4": "3 Al (1 at 1.78, 1 at 1.79 and 1 at 1.83 Å)"}, "shortest_distances_of_other_pairs_Å": {"Al–Al": 2.8, "Zn–Al": 3.03}, "lowest_mixture_of_other_formulas": [{"formula": "ZnAl2O4", "space_group": "Fd-3m", "share_of_atoms": 0.583, "formation_energy_eV_per_atom": -2.897, "structure_is_from": "the Materials Project"}, {"formula": "Al2O3", "space_group": "R-3c", "share_of_atoms": 0.417, "formation_energy_eV_per_atom": -3.308, "structure_is_from": "the Materials Project"}], "energy_above_that_mixture_meV_per_atom": 88}, "notes_on_the_results": {"notes": ["Through its 5 O, Zn shares edges with 2 Al, and corners with 8 Al. Through its 5 O, Al1 shares edges with 1 Zn and 3 Al, and corners with 1 Zn and 5 Al (Al–O–Al 126 to 164°). Through its 4 O, Al2 shares corners with 3 Zn and 5 Al (Al–O–Al 117 to 134°).", "No moments survive from a start with parallel spins.", "The band gap is indirect, from the zone-boundary point k = (0.5, 0.5, −0.5) to Γ. The least direct gap lies at Γ. Here k is in the reciprocal axes of the conventional cell."]}, "run_times": {"relaxation_and_ground_state": ["The learned potential PET-MAD, first guess at the structure, which DFT may not use (24 atoms): 14 s on 4 vCPUs (AMD EPYC).", "r²SCAN single point (24 atoms, 36 k-points, spin-polarised): 18 s on 4 vCPUs (AMD EPYC).", "r²SCAN single point (24 atoms, 147 k-points): 9 s on 16 vCPUs (AMD EPYC).", "r²SCAN relaxation (24 atoms, 36 k-points, 8 steps): 10 s on 16 vCPUs (AMD EPYC).", "r²SCAN single point with band energies, 2 runs (24 atoms, 36 k-points): 7 s (bands at 78 k-points) and 7 s (bands at 40 k-points) on 16 vCPUs (AMD EPYC).", "r²SCAN single point with band energies (24 atoms, 36 k-points, bands at 17 k-points): 11 s on 4 vCPUs (AMD EPYC).", "Together these used 12 vCPU-minutes."]}}